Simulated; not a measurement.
{"formula": "Ag2Sc2ZrS6", "space_group": "P-31m", "property": "Seebeck coefficient against doping and temperature", "of": {"carriers": "holes"}, "method": {"name": "Boltzmann equation at a constant relaxation time, on r²SCAN's bands with spin–orbit coupling", "program": "The DFT code and BoltzTraP2 26.3.1", "known_error": "In our only tests with gaps over 1 eV in r²SCAN, on three oxides and TiCoSb, whose gaps reach 2.2 eV, it fell short of all 14 measured coefficients, typically by a third."}, "notes": ["BoltzTraP2 interpolated the bands from 372 k-points that symmetry leaves distinct, and misses further points near the edges by about 1 meV.", "Each mass is that of one parabolic band with as many holes and the same conductivity or Seebeck coefficient. Those are of the holes alone, and count the undoped crystal's own among them.", "The values without an axis are for grains of all orientations side by side.", "While one sign of carrier conducts, the coefficient depends on how the relaxation time changes with energy, and not on its length. The second set of values has scattering in proportion to the density of states, which in doped crystals missed measurements by more, nearly always falling short, and sometimes had the wrong sign.", "The highest power factor is sought among the dopings of 10¹⁷ to 10²¹ per cm³ that give the coefficient the carriers' own sign, and leave the Fermi level within 0.5 eV of the gap.", "Doping only moves the Fermi level in the static crystal's bands, which is crude at 10²¹ per cm³. Phonon drag and polarons are left out, and whether the crystal can be so doped or so heated isn't calculated.", "The remaining notes are on the crystal's structure and ground state.", "r²SCAN puts Cu's and Ag's filled d levels too high, so such a compound's gap is typically 0.6 to 1.1 eV too narrow, and can close."], "caution": "Some of these results are doubtful; see the notes after them.", "values": {"net_doping_per_cm3": [1e+18, 1e+19, 1e+20, 1e+21], "seebeck_coefficient_microvolt_per_K": {"300 K": [630, 432, 235, 60], "600 K": [694, 496, 298, 108], "900 K": [642, 534, 337, 146]}, "seebeck_coefficient_with_scattering_by_density_of_states_microvolt_per_K": {"300 K": [599, 402, 216, 54], "600 K": [676, 478, 281, 88], "900 K": [583, 508, 311, 112]}, "seebeck_coefficient_by_axis_microvolt_per_K": {"a": {"300 K": [629, 431, 235, 63], "600 K": [697, 499, 301, 113], "900 K": [600, 538, 341, 150]}, "c": {"300 K": [630, 432, 234, 57], "600 K": [691, 492, 294, 104], "900 K": [686, 531, 333, 142]}}, "conductivity_over_relaxation_time_1e18_per_ohm_m_s": {"300 K": [0.048, 0.48, 4.7, 44], "600 K": [0.045, 0.45, 4.5, 42], "900 K": [0.048, 0.42, 4.2, 39]}, "conductivity_over_relaxation_time_by_axis_1e18_per_ohm_m_s": {"a": {"300 K": [0.035, 0.35, 3.4, 33], "600 K": [0.033, 0.33, 3.3, 32], "900 K": [0.037, 0.32, 3.2, 30]}, "c": {"300 K": [0.073, 0.73, 7.3, 66], "600 K": [0.069, 0.69, 6.8, 62], "900 K": [0.07, 0.63, 6.3, 58]}}, "undoped_seebeck_coefficient_microvolt_per_K": {"600 K": 120, "900 K": 110}, "undoped_seebeck_coefficient_with_scattering_by_density_of_states_microvolt_per_K": {"600 K": -192, "900 K": -35}, "undoped_seebeck_coefficient_by_axis_microvolt_per_K": {"a": {"600 K": -132, "900 K": -77}, "c": {"600 K": 528, "900 K": 425}}, "undoped_conductivity_over_relaxation_time_1e18_per_ohm_m_s": {"600 K": 0.00032, "900 K": 0.021}, "undoped_conductivity_over_relaxation_time_by_axis_1e18_per_ohm_m_s": {"a": {"600 K": 0.00029, "900 K": 0.02}, "c": {"600 K": 0.00036, "900 K": 0.024}}, "undoped_carriers_of_each_sign_per_cm3": {"600 K": 3800000000000000.0, "900 K": 2.8e+17}, "fermi_level_below_the_valence_band_top_eV": {"300 K": [-0.12, -0.06, 0.0, 0.13], "600 K": [-0.3, -0.18, -0.05, 0.12], "900 K": [-0.49, -0.31, -0.13, 0.1]}, "conductivity_mass_in_electron_masses": {"300 K": [0.59, 0.59, 0.6, 0.64], "600 K": [0.62, 0.62, 0.63, 0.67], "900 K": [0.66, 0.66, 0.67, 0.71]}, "seebeck_mass_in_electron_masses": {"300 K": [2.9, 2.9, 2.8, 2.0], "600 K": [2.4, 2.4, 2.3, 2.0], "900 K": [2.1, 2.1, 2.1, 2.0]}, "highest_power_factor_over_relaxation_time_1e10_W_per_m_K2_s": {"300 K": 30, "600 K": 58, "900 K": 86}, "doping_at_that_power_factor_per_cm3": {"300 K": 2e+20, "600 K": 5e+20, "900 K": 8e+20}, "seebeck_coefficient_at_that_power_factor_microvolt_per_K": {"300 K": 165, "600 K": 168, "900 K": 167}, "gap_of_these_bands_eV": 1.14}, "structure": {"cell": {"a": 6.403, "c": 6.392}, "sites": [["Ag", "2c", "1/3", "2/3", 0], ["Sc", "2d", "1/3", "2/3", 0.5], ["Zr", "1b", 0, 0, 0.5], ["S", "6k", 0.3311, 0, 0.2726]], "relaxed_in": "r²SCAN", "starting_structure": "a calculated one from the Alexandria database"}, "ground_state": {"method": "r²SCAN", "program": "dft", "energy_above_hull_meV_per_atom": 19, "magnetic_order": "none"}, "notes_on_the_results": {"notes": ["The undoped crystal's own electrons and holes change the coefficient by 10 μV/K or more up to 10¹⁸ per cm³ at 900 K, and the second set's often at heavier doping and lower temperature too. Those values hang on the gap, and on giving electrons and holes the same relaxation time. r²SCAN usually makes a gap too narrow. HSE06 gives these bands a gap of 1.69 eV.", "The bands have a gap of 1.14 eV, against a gap of 1.15 eV without spin–orbit coupling.", "Within 0.3 eV of their top, the valence bands have maxima at A (one valley), at M (3 valleys, 0.01 eV lower), at A (one valley, 0.03 eV lower) and at a point near k = (0.32, 0.32, 0.28) (2 valleys, 0.29 eV lower). Here k is in the reciprocal axes of the conventional cell. Valleys with a barrier of under 15 meV between them count as one.", "The undoped values hang on the gap, and the coefficient above all on the assumption that electrons and holes have the same relaxation time. At 600 and 900 K the two sets disagree even in its sign, so the bands alone don't settle it. At 600 K they hold only for a perfect crystal, since a real one's defects can outnumber so few carriers. At 600 K the coefficient can be tens of μV/K off, since the sums count no state over 18 kT from the Fermi level. At 300 K the gap is too wide for the sums to give them."]}, "run_times": {"this_property": ["r²SCAN+SOC single point with band energies, 3 runs (11 atoms, 4×4×4 k-mesh): from 10 s (bands at 33 k-points) to 35 s (bands at 159 k-points) on 16 vCPUs, summing to 75 s.", "BoltzTraP2, band interpolation and Boltzmann transport (11 atoms, 8 bands, 372 irreducible k-points): 4 s on 4 vCPUs (AMD EPYC).", "BoltzTraP2, band interpolation and search for valleys (11 atoms, 8 bands, 372 irreducible k-points): 2 s on 4 vCPUs (AMD EPYC).", "Together these used 20 vCPU-minutes."]}}